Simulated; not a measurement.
{"formula": "Gd2ReC2", "space_group": "Pnma", "property": "relaxed structure and formation energy", "method": {"name": "r²SCAN", "program": "dft", "known_error": "On alloys and other crystals with few anions or none in our tests, it missed measured formation enthalpies by 0.05 eV per atom and volumes by 1.5% on average. Its competing phases and elements may have used any of our builds. Put on one zero, their energies agreed within 0.13 meV per atom in nine of ten, but about one magnetic run in fifty ended in another state."}, "notes": ["A learned potential took the relaxation's first steps, and DFT finished it. No distortion of lower symmetry was looked for, except any that an order of spins or orbitals brings, so the crystal may be unstable against one.", "The values with spin–orbit coupling rest on a further run, with no atom moved and the spins started along c. All the others leave it out.", "The hull is built from a list of measured and predicted phases of these elements, in the same method. Most of those were relaxed by a learned potential and then loosely by DFT, which in a few left the potential's cell as it was.", "In our tests the cohesive energies of 22 transition metals missed by 0.4 eV per atom on average, and a compound carries its elements' errors in proportion.", "The states at the Fermi level are averaged over about 0.1 eV.", "A label such as Gd1 counts that element's sites, in the structure's order.", "Our list of phases has no other structure of this formula, so none was compared.", "r²SCAN can choose the wrong magnetic order in a metal."], "values": {"formation_energy_eV_per_atom": -0.473, "energy_above_hull_meV_per_atom": 0, "cohesive_energy_eV_per_atom": 6.64, "band_gap_eV": 0.0, "states_at_fermi_level_per_eV_per_atom": 0.19, "unenhanced_sommerfeld_coefficient_mJ_per_K2_per_mol_of_atoms": 0.44, "density_g_per_cm3": 10.22, "volume_Å3_per_atom": 17.05, "magnetic_order": "antiferromagnetic", "kind_of_order_is_decided_in_this_method": true, "net_moment_μB_per_formula_unit": 0.0, "formation_energy_with_spin_orbit_eV_per_atom": -0.465, "band_gap_with_spin_orbit_eV": 0.0, "states_at_fermi_level_with_spin_orbit_per_eV_per_atom": 0.19, "dimensions_of_bonding": 3, "is_polar": false, "nearest_neighbours_Å": {"Re–C": 1.91, "Gd–C": 2.53}, "neighbours": {"Gd1": "4 C (1 at 2.54, 2 at 2.62 and 1 at 2.77 Å), 5 Re (2 at 3.19, 2 at 3.40 and 1 at 3.72 Å) and 8 Gd at 3.38 to 3.76 Å", "Gd2": "5 C (1 at 2.53 and 4 at 2.60 Å), 4 Re (1 at 3.09, 1 at 3.14 and 2 at 3.27 Å) and 8 Gd at 3.49 to 3.76 Å [1 more Re at 3.67 Å]", "Re": "3 C (1 at 1.91, 1 at 1.96 and 1 at 2.04 Å) and 8 Gd at 3.09 to 3.40 Å [distorted ReC₃ trigonal plane]", "C1": "1 Re at 1.91 Å and 5 Gd (1 at 2.54, 3 at 2.60 and 1 at 2.77 Å)", "C2": "2 Re at 1.96 and 2.04 Å (172° apart) and 4 Gd (1 at 2.53, 1 at 2.60 and 2 at 2.62 Å)"}, "shortest_distances_of_other_pairs_Å": {"Re–Re": 3.99}, "lowest_mixture_of_other_formulas": [{"formula": "Gd12Re5C15", "space_group": "P-62m", "share_of_atoms": 0.78, "formation_energy_eV_per_atom": -0.442, "structure_is_by_analogy": true}, {"formula": "GdRe2", "space_group": "P6_3/mmc", "share_of_atoms": 0.117, "formation_energy_eV_per_atom": -0.125, "structure_is_from": "the Materials Project"}, {"formula": "Gd2C", "space_group": "R-3m", "share_of_atoms": 0.102, "formation_energy_eV_per_atom": -0.334, "structure_is_from": "the Materials Project"}], "energy_above_that_mixture_meV_per_atom": -80}, "structure": {"cell": {"a": 6.6, "b": 5.206, "c": 9.922}, "sites": [["Gd", "4c", 0.0299, 0.25, 0.2142], ["Gd", "4c", 0.184, 0.25, 0.5524], ["Re", "4c", 0.2252, 0.25, 0.8628], ["C", "4c", 0.3186, 0.25, 0.0446], ["C", "4c", 0.4585, 0.25, 0.7411]], "relaxed_in": "r²SCAN", "before_relaxation": {"source": "a calculated one from the Materials Project", "space_group": "Pnma", "cell": {"a": 6.6, "b": 5.193, "c": 9.99}, "sites": [["Gd", "4c", 0.0311, 0.25, 0.2152], ["Gd", "4c", 0.1832, 0.25, 0.5542], ["Re", "4c", 0.2241, 0.25, 0.8622], ["C", "4c", 0.3176, 0.25, 0.0437], ["C", "4c", 0.458, 0.25, 0.7411]]}}, "notes_on_the_results": {"notes": ["Through its 4 C, Gd1 shares edges with 4 Gd, and corners with 6 Gd (Gd–C–Gd 79 to 168°) and 6 Re. Through its 5 C, Gd2 shares edges with 6 Gd and 2 Re, and corners with 6 Gd (Gd–C–Gd 82 to 176°) and 3 Re. Through its 3 C, Re shares edges with 2 Gd, and corners with 9 Gd and 2 Re (Re–C–Re 172°).", "The formation energy is relative to ferromagnetic hcp Gd, hcp Re and graphite.", "The relaxed crystal is itself among the listed phases, one from the Materials Project, and the Materials Project or the COD lists a sample in its space group.", "It has no gap, as the valence and conduction bands overlap, by at least 0.56 eV.", "With spin–orbit coupling it has no gap, as the valence and conduction bands overlap by at least 0.40 eV. Without it there is none, as they overlap by at least 0.56 eV. The two overlaps come from different k-points, so a change in them needn't all be the coupling's."]}, "run_times": {"relaxation_and_ground_state": ["r²SCAN single point (20 atoms, 36 k-points, spin-polarised): 38 s on 4 vCPUs (AMD EPYC).", "r²SCAN single point, 57 runs (spin-polarised): from 11 s to 67 s (both of those: 20 atoms, 120 k-points, light settings) on 16 vCPUs (AMD EPYC), summing to 34 min.", "r²SCAN relaxation, 2 runs (20 atoms, 120 k-points, spin-polarised, 5 steps): 35 to 47 s each on 16 vCPUs (AMD EPYC).", "r²SCAN single point with band energies, 3 runs (20 atoms, 280 k-points, spin-polarised): from 48 s (bands at 17 k-points) to 1.7 min (bands at 150 k-points) on 16 vCPUs (AMD EPYC), summing to 3.6 min.", "r²SCAN single point with density of states (20 atoms, 64 k-points, 512-point k-mesh for the density of states, spin-polarised): 50 s on 16 vCPUs (AMD EPYC).", "r²SCAN+SOC single point with density of states (20 atoms, 64 k-points, 512-point k-mesh for the density of states): 2.9 min on 16 vCPUs (AMD EPYC).", "r²SCAN+SOC single point with band energies (20 atoms, 64 k-points, bands at 15 k-points): 89 s on 16 vCPUs (AMD EPYC).", "Together these used 12 vCPU-hours."]}}